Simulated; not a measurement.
{"formula": "SrAg2Al", "space_group": "Pnma", "property": "Bader charges", "method": {"name": "r²SCAN, with Bader's analysis of the density", "program": "our DFT code", "known_error": "In our tests on over 100 crystals, our DFT code's and VASP's mean charges of an element differed by 0.01 e in the median, and by about 0.3 e at most, in perchlorates, where our DFT code's match a calculation with all the electrons."}, "notes": ["A Bader charge is not an oxidation state: in a salt it's usually smaller, and in an alloy it also counts how the atoms share the space.", "Our own script averages the atoms' charges, and gives any maximum of the density on a bond between two like atoms of a non-metal or metalloid to those atoms.", "Electrons between the atoms, as in an electride, count as an atom's unless the density has a maximum there."], "structure": {"cell": {"a": 7.986, "b": 7.223, "c": 6.374}, "sites": [["Sr", "4c", 0.024, 0.25, 0.1477], ["Ag", "8d", 0.1689, 0.0564, 0.5827], ["Al", "4c", 0.3657, 0.25, 0.8475]], "relaxed_in": "r²SCAN", "starting_structure": "a calculated one from the Alexandria database"}, "values": {"mean_charges_e": {"Sr": 1.36, "Ag": -1.04, "Al": 0.71}, "mean_basin_volumes_Å3": {"Sr": 19.8, "Ag": 27.9, "Al": 16.2}}, "ground_state": {"method": "r²SCAN", "program": "our DFT code", "energy_above_hull_meV_per_atom": 31, "magnetic_order": "none"}, "run_times": {"this_property": ["Our DFT code, r²SCAN single point with Bader charges (16 atoms, 240 k-points): 19 s on 16 vCPUs (AMD EPYC)."]}}